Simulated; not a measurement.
{"formula": "Fe6OF11", "space_group": "Amm2", "property": "effective masses", "method": {"name": "r²SCAN+U without spin–orbit coupling or phonons, as the bare bands' conductivity masses, averaged over each edge's carriers at 300 K", "program": "The DFT code and BoltzTraP2 26.3.1"}, "notes": ["A carrier's mass is the harmonic mean over directions.", "The distance to the next band is the least at one k-point, among the states within 0.1 eV of the edge.", "A density-of-states mass is that of one band with both spins which would hold as many carriers.", "The moments are held in their order, which a real crystal may have lost at 300 K. Another order, even of nearly the same energy, can halve or double a heavy mass.", "Values are capped at 50 mₑ. A heavier mass is only rough, and the interpolation's noise can make it far too light.", "The calculated cell is nearly 3 copies of a smaller one. That folds the bands, so the next band can be the same one, brought from another wavevector.", "These masses can depend strongly on the U, and with the same U two codes differed by a quarter in one of our tests. Real carriers in such a crystal may hop as small polarons, which are left out.", "The remaining notes are on the crystal's structure and ground state.", "In our tests on five chlorides and bromides, the gap in r²SCAN with a U was up to 1.5 eV too narrow. We have tested no fluoride, whose gap may be several eV too narrow.", "r²SCAN+U can choose the wrong magnetic order, or give one to a crystal that really has none."], "caution": "Some of these results are doubtful; see the notes after them.", "structure": {"cell": {"a": 3.219, "b": 20.153, "c": 6.649}, "sites": [["Fe", "2a", 0, 0, 0], ["Fe", "2b", 0.5, 0, 0.4579], ["Fe", "4d", 0, 0.1659, 0.4931], ["Fe", "4e", 0.5, 0.1668, 0.9916], ["O", "2a", 0, 0, 0.2966], ["F", "2a", 0, 0, 0.6835], ["F", "4d", 0, 0.1657, 0.1951], ["F", "4d", 0, 0.1688, 0.7903], ["F", "4e", 0.5, 0.0681, 0.9803], ["F", "4e", 0.5, 0.0973, 0.5005], ["F", "4e", 0.5, 0.2336, 0.4924]], "relaxed_in": "r²SCAN+U (U = 2.5 eV on Fe)", "starting_structure": "a calculated one from the Materials Project"}, "values": {"electron_mass_mₑ": 46, "electron_masses_by_direction_mₑ": {"along a": 16, "along c": "over 50", "along b": "over 50"}, "electron_density_of_states_mass_mₑ": 16, "effective_density_of_conduction_states_at_300_K_per_cm3": 1.6e+21, "distance_to_the_next_conduction_band_of_its_spin_eV": 0.04, "distance_to_the_conduction_bottom_of_the_other_spin_eV": 2.05, "hole_mass_mₑ": 20, "hole_masses_by_direction_mₑ": {"along a": 6.5, "along b": "over 50", "along c": "over 50"}, "hole_density_of_states_mass_mₑ": 11, "effective_density_of_valence_states_at_300_K_per_cm3": 8.7e+20, "distance_to_the_next_valence_band_of_its_spin_eV": 0.27, "distance_to_the_valence_top_of_the_other_spin_eV": 0.19}, "ground_state": {"method": "r²SCAN+U", "program": "dft", "energy_above_hull_meV_per_atom": 16, "magnetic_order": "ferrimagnetic"}, "notes_on_the_results": {"notes": ["Electrons: 15.7 mₑ along a, 700 along c and 81000 along b, with a harmonic mean of 46.1. Their density-of-states mass, that of one band with both spins which would hold as many carriers as all their valleys do, is 15.8 mₑ. At the edge's own wavevector, the next band of its spin lies 0.05 eV higher. Among the states within 0.1 eV of the edge, that vertical distance falls to about 0.04 eV. The other spin's edge lies about 2.05 eV higher.", "Holes: 6.55 mₑ along a, 51000 along b and 59000 along c, with a harmonic mean of 19.6. Their density-of-states mass, that of one band with both spins which would hold as many carriers as all their valleys do, is 10.7 mₑ. At the edge's own wavevector, the next band of its spin lies 0.28 eV lower. Among the states within 0.1 eV of the edge, that vertical distance falls to about 0.27 eV. The other spin's edge lies about 0.19 eV lower.", "The gap of these bands, 0.74 eV, is well under HSE06's, 1.27, but HSE06 can overstate the gaps of such compounds, so either may be the nearer."], "on_the_method": {"known_error": "We have no test on magnets or on bands as narrow as its electrons' and holes', whose masses depend strongly on the functional and the U, and whose real carriers often hop as small polarons."}}, "run_times": {"this_property": ["r²SCAN+U single point with band energies, 5 runs (18 atoms, 168 k-points, spin-polarised): from 19 s (bands at 1 k-point) to 95 s (bands at 320 k-points) on 16 vCPUs (AMD EPYC), summing to 4.3 min.", "BoltzTraP2, band interpolation and Boltzmann transport (18 atoms, 8 bands, 56 irreducible k-points): 5 s on 4 vCPUs (AMD EPYC).", "Together these used 69 vCPU-minutes."]}}